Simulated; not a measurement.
{"formula": "SrCaLa2Te4", "space_group": "P2/m", "property": "band gap", "method": {"name": "HSE06, without phonons or spin–orbit coupling, but for the values that name the coupling", "program": "dft", "known_error": "In our tests HSE06 closed several narrow gaps, of up to 0.3 eV, and an optical one of 0.75 eV. A zero can also be false where the real crystal has a lower symmetry."}, "notes": ["The calculation keeps the crystal's symmetry, so it could miss a gap that needs orbitals or charges to order, or atoms to pair."], "values": {"band_gap_eV": 0.0, "band_gap_with_spin_orbit_eV": 0.0}, "structure": {"cell": {"a": 7.866, "b": 4.539, "c": 8.034, "beta": 109.02}, "sites": [["Sr", "1a", 0, 0, 0], ["Ca", "1e", 0.5, 0.5, 0], ["La", "1f", 0, 0.5, 0.5], ["La", "1g", 0.5, 0, 0.5], ["Te", "2m", 0.2575, 0, 0.756], ["Te", "2n", 0.255, 0.5, 0.2483]], "relaxed_in": "r²SCAN+rVV10", "starting_structure": "a calculated one from the Alexandria database"}, "ground_state": {"method": "r²SCAN+rVV10", "program": "dft", "energy_above_hull_meV_per_atom": 46, "band_gap_eV": 0.0, "band_gap_with_spin_orbit_eV": 0.0, "magnetic_order": "none"}, "notes_on_the_results": {"notes": ["When HSE06 is made self-consistent with spin–orbit coupling, there is still no gap."]}, "run_times": {"this_property": ["HSE06 single point with band energies (8 atoms, 54 k-points, bands at 12 k-points): 26 s on 16 vCPUs (AMD EPYC).", "r²SCAN+SOC single point with band energies (8 atoms, 96 k-points, with a search for the band edges over many further k-points): 28 s on 16 vCPUs (AMD EPYC).", "HSE06+SOC single point with band energies (8 atoms, 54 k-points, bands at 2 k-points): 1.8 min on 32 vCPUs (AMD EPYC).", "r²SCAN single point (8 atoms, 32 k-points): 9 s on 4 vCPUs (AMD EPYC).", "r²SCAN single point (8 atoms, 336 k-points): 13 s on 16 vCPUs (AMD EPYC).", "r²SCAN single point with band energies (8 atoms, 168 k-points, bands at 252 k-points): 13 s on 16 vCPUs (AMD EPYC).", "Together these used 78 vCPU-minutes."]}}